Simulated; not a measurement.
{"formula": "Zr6NiTe2", "space_group": "P-62m", "property": "relaxed structure and formation energy", "method": {"name": "r²SCAN", "program": "dft", "known_error": "On compounds other than oxides and halides in our tests, it missed measured formation enthalpies by 0.06 eV per atom and volumes by 1.6% on average. Its competing phases and elements may have used any of our builds. Put on one zero, their energies agreed within 0.13 meV per atom in nine of ten, but about one magnetic run in fifty ended in another state."}, "notes": ["A learned potential took the relaxation's first steps, and DFT finished it. No distortion of lower symmetry was looked for, except any that an order of spins or orbitals brings, so the crystal may be unstable against one.", "The values with spin–orbit coupling rest on a further run, with no atom moved. All the others leave it out.", "The hull is built from a list of measured and predicted phases of these elements, in the same method. Most of those were relaxed by a learned potential and then loosely by DFT, which in a few left the potential's cell as it was.", "In our tests the cohesive energies of 22 transition metals missed by 0.4 eV per atom on average, and a compound carries its elements' errors in proportion.", "The states at the Fermi level are averaged over about 0.1 eV.", "A label such as Zr1 counts that element's sites, in the structure's order.", "Our list of phases has no other structure of this formula, so none was compared.", "The relaxed crystal is itself among the listed phases, one from the Materials Project."], "structure": {"cell": {"a": 7.709, "c": 3.717}, "sites": [["Zr", "3f", 0.407, 0, 0], ["Zr", "3g", 0.7621, 0, 0.5], ["Ni", "1a", 0, 0, 0], ["Te", "2d", "1/3", "2/3", 0.5]], "relaxed_in": "r²SCAN", "before_relaxation": {"source": "a calculated one from the Materials Project", "space_group": "P-62m", "cell": {"a": 7.714, "c": 3.712}, "sites": [["Zr", "3f", 0.4076, 0, 0], ["Zr", "3g", 0.762, 0, 0.5], ["Ni", "1a", 0, 0, 0], ["Te", "2d", "1/3", "2/3", 0.5]]}}, "values": {"formation_energy_eV_per_atom": -0.657, "energy_above_hull_meV_per_atom": 0, "cohesive_energy_eV_per_atom": 5.47, "band_gap_eV": 0.0, "states_at_fermi_level_per_eV_per_atom": 0.5, "unenhanced_sommerfeld_coefficient_mJ_per_K2_per_mol_of_atoms": 1.18, "density_g_per_cm3": 7.47, "volume_Å3_per_atom": 21.26, "magnetic_order": "none", "formation_energy_with_spin_orbit_eV_per_atom": -0.653, "band_gap_with_spin_orbit_eV": 0.0, "states_at_fermi_level_with_spin_orbit_per_eV_per_atom": 0.5, "dimensions_of_bonding": 3, "is_polar": false, "nearest_neighbours_Å": {"Zr–Ni": 2.61, "Zr–Te": 2.99}, "neighbours": {"Zr1": "4 Te at 2.99 Å, 1 Ni at 3.14 Å and 8 Zr (4 at 3.30, 2 at 3.31 and 2 at 3.72 Å)", "Zr2": "2 Ni at 2.61 Å (91° apart), 2 Te at 3.01 Å and 10 Zr (8 at 3.18 to 3.31 and 2 at 3.72 Å)", "Ni": "9 Zr (6 at 2.61 and 3 at 3.14 Å)", "Te": "9 Zr (6 at 2.99 and 3 at 3.01 Å)"}, "shortest_distances_of_other_pairs_Å": {"Ni–Ni": 3.72}, "lowest_mixture_of_other_formulas": [{"formula": "Zr3Te", "space_group": "I-4", "share_of_atoms": 0.635, "formation_energy_eV_per_atom": -0.577, "structure_is_from": "the Materials Project"}, {"formula": "ZrNi", "space_group": "Cmcm", "share_of_atoms": 0.222, "formation_energy_eV_per_atom": -0.456, "structure_is_from": "the Materials Project"}, {"formula": "Zr5Te4", "space_group": "I4/m", "share_of_atoms": 0.143, "formation_energy_eV_per_atom": -0.961, "structure_is_from": "the Materials Project"}], "energy_above_that_mixture_meV_per_atom": -52}, "notes_on_the_results": {"notes": ["Through its 4 Te, Zr1 shares edges with 8 Zr, and corners with 16 Zr (Zr–Te–Zr 67 to 142°). Through its 2 Te, Zr2 shares edges with 2 Zr, and corners with 12 Zr (Zr–Te–Zr 67 to 142°). That count leaves out Ni.", "The formation energy is relative to ω-Zr (lower in r²SCAN than its usual form), ferromagnetic fcc Ni and trigonal Te.", "No lower state came from starting with parallel spins."]}, "run_times": {"relaxation_and_ground_state": ["The learned potential PET-OMat, first guess at the structure, which DFT may not use (9 atoms): 14 s on 4 vCPUs (Intel Xeon).", "r²SCAN single point, 5 runs (9 atoms): from 12 s (250 k-points, light settings) to 28 s (250 k-points, spin-polarised, light settings) on 4 vCPUs (AMD EPYC), summing to 1.9 min.", "r²SCAN relaxation (9 atoms, 250 k-points, 6 steps): 28 s on 4 vCPUs (AMD EPYC).", "r²SCAN single point with band energies (9 atoms, 275 k-points, bands at 132 k-points): 12 s on 16 vCPUs (AMD EPYC).", "r²SCAN single point with density of states (9 atoms, 128 k-points, 1,024-point k-mesh for the density of states): 24 s on 4 vCPUs (AMD EPYC).", "r²SCAN+SOC single point with density of states (9 atoms, 128 k-points, 1,024-point k-mesh for the density of states): 44 s on 16 vCPUs (AMD EPYC).", "Together these used 27 vCPU-minutes."]}}